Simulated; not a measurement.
{"formula": "C9H17CoN6", "space_group": "P-1", "property": "electric field gradients and quadrupole couplings", "method": {"name": "r²SCAN+rVV10", "program": "dft", "known_error": "In our tests on 74 crystals, 83 quadrupole couplings of various elements lay typically 10% from the measured ones, and within 25% four times in five, though small ones can be far off."}, "notes": ["The gradients are for atoms at rest. Vzz is the tensor's principal value of largest size. A coupling is the size of eQVzz/h, for the isotope's tabulated quadrupole moment Q (Stone, IAEA, INDC(NDS)-0833, 2021). A site's number counts its element's sites in the structure's order.", "Our tests had no ²H, and no ¹⁴N in a molecule. Where water or a CH₃, NH₃ or NH₄ group turns, a measured coupling is an average, and can be far smaller.", "The remaining notes are on the crystal's structure and ground state.", "In a crystal of molecules, the gap in r²SCAN+rVV10 was typically 35 to 45% narrower than by G₀W₀ in our tests."], "caution": "Some of these results are doubtful; see the notes after them.", "structure": {"cell": {"a": 6.505, "b": 7.057, "c": 13.989, "alpha": 77.82, "beta": 79.26, "gamma": 67.89}, "sites": [["Co", "2i", 0.236, 0.4507, 0.2178], ["C", "2i", 0.018, 0.5858, 0.7032], ["C", "2i", 0.0102, 0.7755, 0.0747], ["C", "2i", 0.0646, 0.141, 0.8292], ["C", "2i", 0.0524, 0.8097, 0.3321], ["C", "2i", 0.2396, 0.7027, 0.3963], ["C", "2i", 0.2932, 0.4712, 0.4221], ["C", "2i", 0.3204, 0.1866, 0.1871], ["C", "2i", 0.4724, 0.1364, 0.3734], ["C", "2i", 0.5023, 0.5241, 0.8579], ["N", "2i", 0.0833, 0.5478, 0.0992], ["N", "2i", 0.1201, 0.7519, 0.2327], ["N", "2i", 0.1717, 0.6113, 0.6521], ["N", "2i", 0.3357, 0.5133, 0.9017], ["N", "2i", 0.3648, 0.0271, 0.1621], ["N", "2i", 0.4016, 0.3603, 0.3371], ["H", "2i", 0.0027, 0.9783, 0.325], ["H", "2i", 0.0536, 0.4965, 0.8906], ["H", "2i", 0.0934, 0.2336, 0.6356], ["H", "2i", 0.1053, -0.0269, 0.8396], ["H", "2i", 0.1249, 0.1658, 0.9721], ["H", "2i", 0.1537, 0.8148, 0.0349], ["H", "2i", 0.1422, 0.4349, 0.4513], ["H", "2i", 0.2118, 0.1769, 0.7919], ["H", "2i", 0.1881, 0.4861, 0.0405], ["H", "2i", 0.1904, 0.7656, 0.4656], ["H", "2i", 0.2447, 0.811, 0.2015], ["H", "2i", 0.3248, 0.0937, 0.4004], ["H", "2i", 0.3904, 0.735, 0.3603], ["H", "2i", 0.407, 0.4082, 0.4789], ["H", "2i", 0.4244, 0.9007, 0.5672], ["H", "2i", 0.4319, 0.9492, 0.686], ["H", "2i", 0.4526, 0.6093, 0.6845]], "relaxed_in": "r²SCAN+rVV10", "starting_structure": "a measured one from the Crystallography Open Database"}, "values": {"sites": {"Co": {"Vzz_1e21_V_per_m2": -6.9, "asymmetry": 0.99, "isotope": "59Co", "quadrupole_coupling_size_MHz": 70.1, "highest_NQR_line_MHz": 13.4}, "C1": {"Vzz_1e21_V_per_m2": -5.93, "asymmetry": 0.01}, "C2": {"Vzz_1e21_V_per_m2": 2.86, "asymmetry": 0.26}, "C3": {"Vzz_1e21_V_per_m2": 2.9, "asymmetry": 0.22}, "C4": {"Vzz_1e21_V_per_m2": 2.7, "asymmetry": 0.25}, "C5": {"Vzz_1e21_V_per_m2": -0.63, "asymmetry": 0.77}, "C6": {"Vzz_1e21_V_per_m2": 2.81, "asymmetry": 0.21}, "C7": {"Vzz_1e21_V_per_m2": -5.38, "asymmetry": 0.04}, "C8": {"Vzz_1e21_V_per_m2": 2.93, "asymmetry": 0.13}, "C9": {"Vzz_1e21_V_per_m2": -5.84, "asymmetry": 0.02}, "N1": {"Vzz_1e21_V_per_m2": 3.31, "asymmetry": 0.79, "isotope": "14N", "quadrupole_coupling_size_MHz": 1.64, "highest_NQR_line_MHz": 1.55}, "N2": {"Vzz_1e21_V_per_m2": -4.64, "asymmetry": 0.59, "isotope": "14N", "quadrupole_coupling_size_MHz": 2.29, "highest_NQR_line_MHz": 2.06}, "N3": {"Vzz_1e21_V_per_m2": -7.55, "asymmetry": 0.06, "isotope": "14N", "quadrupole_coupling_size_MHz": 3.73, "highest_NQR_line_MHz": 2.85}, "N4": {"Vzz_1e21_V_per_m2": -7.06, "asymmetry": 0.08, "isotope": "14N", "quadrupole_coupling_size_MHz": 3.49, "highest_NQR_line_MHz": 2.68}, "N5": {"Vzz_1e21_V_per_m2": -7.19, "asymmetry": 0.1, "isotope": "14N", "quadrupole_coupling_size_MHz": 3.55, "highest_NQR_line_MHz": 2.76}, "N6": {"Vzz_1e21_V_per_m2": -4.34, "asymmetry": 0.63, "isotope": "14N", "quadrupole_coupling_size_MHz": 2.15, "highest_NQR_line_MHz": 1.95}, "H1": {"Vzz_1e21_V_per_m2": 2.58, "asymmetry": 0.06, "isotope": "2H", "quadrupole_coupling_size_MHz": 0.178, "highest_NQR_line_MHz": 0.136}, "H2": {"Vzz_1e21_V_per_m2": 2.89, "asymmetry": 0.07, "isotope": "2H", "quadrupole_coupling_size_MHz": 0.2, "highest_NQR_line_MHz": 0.153}, "H3": {"Vzz_1e21_V_per_m2": 2.67, "asymmetry": 0.05, "isotope": "2H", "quadrupole_coupling_size_MHz": 0.184, "highest_NQR_line_MHz": 0.141}, "H4": {"Vzz_1e21_V_per_m2": 2.63, "asymmetry": 0.05, "isotope": "2H", "quadrupole_coupling_size_MHz": 0.182, "highest_NQR_line_MHz": 0.138}, "H5": {"Vzz_1e21_V_per_m2": 2.64, "asymmetry": 0.06, "isotope": "2H", "quadrupole_coupling_size_MHz": 0.182, "highest_NQR_line_MHz": 0.14}, "H6": {"Vzz_1e21_V_per_m2": 2.66, "asymmetry": 0.05, "isotope": "2H", "quadrupole_coupling_size_MHz": 0.184, "highest_NQR_line_MHz": 0.141}, "H7": {"Vzz_1e21_V_per_m2": 2.7, "asymmetry": 0.06, "isotope": "2H", "quadrupole_coupling_size_MHz": 0.187, "highest_NQR_line_MHz": 0.143}, "H8": {"Vzz_1e21_V_per_m2": 2.65, "asymmetry": 0.04, "isotope": "2H", "quadrupole_coupling_size_MHz": 0.183, "highest_NQR_line_MHz": 0.139}, "H9": {"Vzz_1e21_V_per_m2": 3.05, "asymmetry": 0.06, "isotope": "2H", "quadrupole_coupling_size_MHz": 0.211, "highest_NQR_line_MHz": 0.161}, "H10": {"Vzz_1e21_V_per_m2": 2.69, "asymmetry": 0.02, "isotope": "2H", "quadrupole_coupling_size_MHz": 0.186, "highest_NQR_line_MHz": 0.14}, "H11": {"Vzz_1e21_V_per_m2": 2.71, "asymmetry": 0.11, "isotope": "2H", "quadrupole_coupling_size_MHz": 0.188, "highest_NQR_line_MHz": 0.146}, "H12": {"Vzz_1e21_V_per_m2": 2.76, "asymmetry": 0.06, "isotope": "2H", "quadrupole_coupling_size_MHz": 0.191, "highest_NQR_line_MHz": 0.146}, "H13": {"Vzz_1e21_V_per_m2": 2.67, "asymmetry": 0.01, "isotope": "2H", "quadrupole_coupling_size_MHz": 0.184, "highest_NQR_line_MHz": 0.139}, "H14": {"Vzz_1e21_V_per_m2": 2.67, "asymmetry": 0.06, "isotope": "2H", "quadrupole_coupling_size_MHz": 0.185, "highest_NQR_line_MHz": 0.141}, "H15": {"Vzz_1e21_V_per_m2": 2.73, "asymmetry": 0.07, "isotope": "2H", "quadrupole_coupling_size_MHz": 0.189, "highest_NQR_line_MHz": 0.145}, "H16": {"Vzz_1e21_V_per_m2": 2.81, "asymmetry": 0.07, "isotope": "2H", "quadrupole_coupling_size_MHz": 0.194, "highest_NQR_line_MHz": 0.149}, "H17": {"Vzz_1e21_V_per_m2": 2.91, "asymmetry": 0.1, "isotope": "2H", "quadrupole_coupling_size_MHz": 0.201, "highest_NQR_line_MHz": 0.156}}}, "ground_state": {"method": "r²SCAN+rVV10", "program": "dft", "energy_above_hull_meV_per_atom": 147, "magnetic_order": "none"}, "notes_on_the_results": {"notes": ["By Löwdin's projections, Co's d orbitals hold 7.55 electrons, and dxy + dx²−y² − (dxz + dyz)/2 − dz² is −0.05, with z along the axis of Vzz. These counts move charge from anions to cations, so they compare only between sites with like neighbours, and to about 0.03 electron. A positive imbalance makes Vzz more positive, but uneven p orbitals, which aren't counted, often outweigh it.", "Where the asymmetry is near 1, Vzz's sign and axis say little.", "The remaining notes are on the crystal's structure and ground state.", "Its volume ends 6% smaller than in the measured structure from which it began. The calculation leaves out thermal and zero-point expansion."]}, "run_times": {"this_property": ["r²SCAN+rVV10 single point with electric field gradients (66 atoms, 80 k-points): 40 s on 16 vCPUs (Intel Xeon).", "r²SCAN+rVV10 single point (66 atoms, 80 k-points): 41 s on 16 vCPUs (AMD EPYC).", "Together these used 22 vCPU-minutes."]}}